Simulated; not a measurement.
{"formula": "CsLiCeCl5", "space_group": "C2/c", "property": "refractive index and optical absorption", "method": {"name": "r²SCAN+U by independent particles, moved to HSE06's gap, without excitons, local fields, phonons or spin–orbit coupling", "program": "dft", "known_error": "We have no test on magnets, and in our tests on 54 other crystals with direct gaps over 1.2 eV, it missed the refractive index measured below the gap by 3% on average."}, "notes": ["Spin–orbit coupling, which is left out, splits a partly filled f shell, and may change the gap and this spectrum markedly.", "The onsets share the error of HSE06's gap. We have no test on such magnets, and in our tests on 44 magnetic insulators of 3d metals HSE06 missed the measured gap by 0.7 eV on average.", "Coordinates of k are in the reciprocal axes of the conventional cell.", "The remaining notes are on the crystal's structure and ground state.", "In our tests on UO₂, CeO₂ and CeF₃, the gap in r²SCAN+U was about 1 to 3 eV too narrow (against the measured gaps in Chen and Kaltsoyannis, J. Phys. Chem. C 126, 11426, 2022; Lukens et al., Chemical Science, 2023; and Itoh et al., Journal of Luminescence, 2009).", "r²SCAN+U can choose the wrong magnetic order, or give one to a crystal that really has none."], "caution": "Some of these results are doubtful; see the notes after them.", "values": {"refractive_index_at_long_wavelengths": 1.54, "electronic_permittivity": 2.38, "refractive_index_at_589_nm": 1.56, "refractive_index_at_589_nm_by_polarisation": {"at 13° from c": 1.54, "at 35° from a": 1.56, "along b": 1.57}, "birefringence_at_long_wavelengths": 0.022, "birefringence_at_589_nm": 0.023, "abbe_number": 59, "onset_of_direct_absorption_at_1_per_μm_eV": 6.2, "onset_above_band_gap_eV": 1.38, "onset_of_direct_absorption_at_10_per_μm_eV": 7.8, "direct_absorption_at_589_nm_per_μm": 0, "efficiency_of_an_ideal_solar_cell_0.5_μm_thick_by_direct_absorption_percent": 0.0}, "structure": {"cell": {"a": 9.242, "b": 12.48, "c": 10.384, "beta": 112.85}, "sites": [["Cs", "4e", 0, 0.3469, 0.25], ["Li", "4e", 0, 0.6917, 0.25], ["Ce", "4a", 0, 0, 0], ["Cl", "4e", 0, 0.0762, 0.25], ["Cl", "8f", 0.0994, 0.2021, 0.6085], ["Cl", "8f", 0.1953, 0.426, 0.9162]], "relaxed_in": "r²SCAN+U (U = 1 eV on Ce)", "starting_structure": "a calculated one from the Alexandria database"}, "ground_state": {"method": "r²SCAN+U", "program": "dft", "energy_above_hull_meV_per_atom": 47, "magnetic_order": "antiferromagnetic", "kind_of_order_is_decided_in_this_method": false}, "notes_on_the_results": {"notes": ["Every transition is moved up by 2.68 eV, which makes the least direct gap 4.82 eV, as in HSE06. That is also its band gap.", "The transition across r²SCAN+U's least direct gap, at the zone-boundary point k = (0, 0, 0.5), is forbidden or nearly so: its Kane energy 2|p|²/m is under 0.01 eV. No transition at that point up to 3.0 eV higher has a mean Kane energy of 1 eV.", "Direct absorption that is under 1 per μm, but can still matter in a thick piece, begins at the least direct gap of 4.82 eV.", "Some polarisation reaches 1 per μm at 6.19 eV, and at 6.48 eV all of them do, a spread of 0.30 eV. The first polarisation lies perpendicular to the bc plane and the last at 9° from c, 83° apart. In between, the strongest absorption falls back to 1.8 per μm, at 6.26 eV.", "Up to 12 eV, the mean ε₂, smoothed by 0.1 eV, has peaks of 2.6 at 9.1 eV and 3.6 at 11.5 eV.", "The shift exceeds the gap that it corrects, so the strength of the absorption near the edge is uncertain. Where that absorption is strong, the index is uncertain too, even at long wavelengths. In a magnet one shift for all transitions is crude, and those within an ion's own shell, which colour many such crystals, are missing. r²SCAN+U misplaces the f levels of Ce, so the transitions from or to them are unreliable.", "The remaining notes are on the crystal's structure and ground state.", "The magnetic order is undecided, since the lowest states are too close to rank with confidence.", "The gap depends on the order: in r²SCAN+U and on the same k-points, another state, with a net moment of 1.0 μB per formula unit, has a gap that is 0.06 eV narrower."]}, "run_times": {"this_property": ["HSE06 single point with band energies (16 atoms, 18 k-points, bands at 6 k-points, spin-polarised): 20 min on 16 vCPUs (Intel Xeon).", "r²SCAN+U single point with independent-particle optics, 2 runs (16 atoms, 84 k-points, spin-polarised): 3.4 min (1 k-point for the optics, 57 empty bands) and 40 min (119 empty bands, k·p interpolation between the k-points) on 16 vCPUs (Intel Xeon).", "Together these used 17 vCPU-hours."]}}